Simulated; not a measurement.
{"material": "amorphous AlN", "defect": "Co in place of Al", "method": "These results are calculated by density functional theory, in the hybrid HSE06 unless a key names another functional. The film is modelled by 6 periodic cells, with no surface, which were chosen from 12 for a low energy and a wide gap. First the learned potential PET-MAD-S 1.6 quenched them from the melt at about 100 K/ps, with springs to keep hot anions from pairing. r²SCAN then aged each by keeping whichever of over 100 local disturbances lowered it, and r²SCAN+rVV10 relaxed it to zero stress. Plain r²SCAN then relaxed its atoms once more. Each site is a random Al atom of a cell. The film only relaxes about the defect, and isn't melted or annealed with it, so an impurity that was there during growth may be bonded otherwise. Our plane-wave PAW DFT code relaxed each charge at fixed volume and spin, first in r²SCAN (500 eV) from distorted starts and from the neighbouring charges' structures, and then in HSE06 (450 eV) from the best of those, and at some sites also from the bond that two holes make in the cell with nothing added, at the k-point (¼, ¼, ¼), with Γ too for the band edges. Spin–orbit coupling and zero-point motion are left out. Charged cells have Kumagai and Oba's correction, and vertical levels that of Gake et al., both in our own code, with the film's dielectric constants from perturbation theory in r²SCAN, at Γ in one to three of its cells. A carrier that is trapped away from the defect gets a point charge of its own, even in a neutral cell. Where such a neutral has one pair and no spin, the defect's point charge is shifted by the dipole of the ions' moves. With a distant carrier the correction is rough, and can be off by more than the error stated below.", "known_error": "In our tests, mostly on vacancies, H and main-group guests in oxides and nitrides, a site's thermodynamic level in HSE06 moved by 0.05 eV in VASP at the same structures (root mean square), by 0.2 in a cell four times as large, and by 0.2 with 60% more starts, which moved a mean of six sites by 0.1. Most hardly moved, and a few by 1 eV or more. Those starts moved HSE06's vertical levels by 0.4 eV, and formation energies in both HSE06 and r²SCAN by 0.2, apart from two sites in Si₃N₄. Where we compared them, HSE06's gaps of such cells lay from about 1.5 eV under measured ones (SiO₂ and AlN) to about 1 over (Nb₂O₅), so whether a level near an edge is in a real film's gap isn't settled.", "check_against_measurements": "We found no measured level of an identified defect in an amorphous nitride. In HSE06, eleven vertical levels in amorphous oxides were 0.9 eV from measured absorption, photoemission and detrapping energies (root mean square), which misses our bar of 0.6, though an absorption also has the attraction that these leave out. The error in a change was 1.2 eV, against 2.1 for predicting none. HSE06's thermodynamic levels in two silicate glasses failed against redox potentials in melts: under 80% of pairs were in order, and changes were worse than predicting none. A melt compensates each charge and these cells don't, and the errors follow the defect's charge, by about 1 eV for each unit.", "definitions": "A level is the Fermi level at which two relaxed charges are equal in energy, whatever barrier lies between them. A vertical level keeps the atoms of its first charge, and has no attraction between electron and hole. Each method's edges are its own highest filled and lowest empty levels of the same cell with nothing added. They can be tail states, and they and the film's own traps can lie on the miscoordinated atoms that a fast quench leaves. U is the level at which a charge gains an electron less that at which it loses one. It is given only at sites where every carrier is on or beside the defect, and the spin on the Co changes in both steps with no bond between anions made or broken, so its mean needn't be the difference of the mean levels. A carrier counts as spread if under about half of it lies in a sphere of 15 atoms' volume. So small a cell can't hold a shallow, hydrogen-like state. A state with no unpaired electron is spin-restricted. Each method has its own state of each charge, which is the lowest that it found before any correction, except that one with a spread carrier has to be 0.7 eV lower to count, and one with a carrier trapped elsewhere 0.5 eV. Charges that weren't tried can be lower, as the film itself can trap further carriers. A bond is any contact within 0.45 Å of the covalent radii's sum that no third atom bridges at over 80°. But two cations, or two anions, that have two N or O neighbours in common count as bonded only if they share a filled orbital near the gap. Formation energies have the Fermi level at the method's own valence edge, and exchange atoms with fcc Co and fcc Al. They leave out what the glass itself gained, where undoing the defect shows a gain. If the Co held all the change, its formal valence would be the charge plus 3. An atom's spin or share is that in its Voronoi cell. Where a state lists contacts between the film's cations, two that have an N or O neighbour in common appear only if they share a filled orbital near the gap. A real bond can be missing from that list.", "charges_tried": ["+1", "0", "−1", "−2"], "site": "2 of 6", "place_angstrom": [10.5, 6.81, 0.25], "bonds_of_the_Al_that_was_there_in_r2scan": "N at 1.81, N at 1.92, N at 1.98, N at 2.15 Å", "the_host_cells_atoms_by_number_of_bonds_in_r2scan": {"Al": {"4": 53, "5": 1}, "N": {"3": 3, "4": 47, "5": 4}}, "structure_before_relaxing_made_from_the_r2scan_host": {"lattice_angstrom": [[10.742, 0.172, 0.075], [0.171, 10.471, 0.019], [0.075, 0.019, 10.5]], "positions_angstrom": {"Al1": [9.69, 9.72, 7.01], "Al2": [7.96, 9.55, 8.85], "Al3": [1.44, 8.72, 1.85], "Al4": [10.16, 3.33, 4.6], "Al5": [1.28, 1.57, 2.38], "Al6": [2.78, 4.2, 3.59], "Al7": [6.83, 9.28, 5.99], "Al8": [10.4, 0.65, 5.07], "Al9": [3.72, 4.51, 6.25], "Al10": [6.94, 7.58, 0.32], "Al11": [4.84, 2.05, 5.24], "Al12": [8.0, 5.12, 9.97], "Al13": [9.15, 7.67, 5.15], "Al14": [3.3, 7.26, 6.69], "Al15": [6.4, 3.87, 7.47], "Al16": [8.23, 5.8, 2.76], "Al17": [6.17, 9.57, 2.76], "Al18": [10.28, 2.61, 10.4], "Al19": [5.05, 0.64, 0.09], "Al20": [1.23, 2.84, 7.43], "Al21": [0.98, 8.17, 5.29], "Al22": [10.29, 7.04, 7.98], "Al23": [7.89, 0.33, 0.85], "Al24": [9.66, 4.16, 7.92], "Al25": [7.35, 6.65, 7.87], "Al26": [6.03, 6.6, 5.17], "Al27": [0.75, 3.98, 2.06], "Al28": [9.0, 8.18, 1.91], "Al29": [2.38, 1.64, 5.2], "Al30": [8.74, 3.0, 1.98], "Al31": [2.7, 0.1, 10.37], "Al32": [10.61, 9.78, 9.91], "Al33": [7.98, 2.14, 9.49], "Al34": [5.94, 2.25, 2.35], "Al35": [1.61, 10.34, 7.5], "Al36": [5.25, 5.43, 2.08], "Al37": [3.67, 3.27, 0.72], "Al38": [5.08, 8.67, 8.66], "Al39": [6.81, 4.18, 4.36], "Al40": [0.39, 6.34, 3.15], "Al41": [6.09, 0.75, 7.74], "Al42": [3.8, 10.45, 2.84], "Al43": [4.26, 8.19, 0.99], "Al44": [1.86, 4.78, 9.13], "Al45": [0.87, 5.23, 5.67], "Al46": [8.82, 1.64, 6.78], "Al47": [7.56, 1.15, 4.05], "Al48": [3.49, 7.35, 3.75], "Al49": [4.03, 9.53, 5.79], "Al50": [2.53, 5.95, 1.22], "Al51": [3.65, 2.29, 8.17], "Al52": [4.74, 5.85, 9.6], "Al53": [2.29, 7.85, 9.4], "N54": [0.79, 4.61, 3.87], "N55": [3.53, 5.72, 2.81], "N56": [0.39, 3.41, 9.02], "N57": [9.34, 7.14, 3.39], "N58": [7.48, 7.48, 6.11], "N59": [5.32, 9.75, 7.14], "N60": [4.55, 7.74, 5.32], "N61": [1.57, 7.81, 3.53], "N62": [0.93, 6.51, 9.1], "N63": [2.83, 3.93, 7.79], "N64": [2.39, 3.09, 2.1], "N65": [3.68, 1.76, 9.99], "N66": [10.7, 3.88, 6.39], "N67": [8.13, 2.98, 7.82], "N68": [7.93, 10.48, 7.16], "N69": [1.64, 9.71, 9.27], "N70": [3.88, 7.24, 8.48], "N71": [10.51, 8.65, 0.97], "N72": [5.34, 3.69, 1.46], "N73": [2.52, 7.71, 0.72], "N74": [2.37, 1.4, 7.1], "N75": [3.26, 4.91, 10.36], "N76": [5.11, 0.66, 1.93], "N77": [10.51, 0.79, 7.04], "N78": [9.68, 8.77, 8.57], "N79": [5.3, 2.29, 7.2], "N80": [2.29, 8.91, 6.43], "N81": [6.5, 5.85, 3.45], "N82": [7.02, 9.94, 4.32], "N83": [5.84, 4.86, 5.97], "N84": [10.11, 9.33, 5.25], "N85": [6.37, 5.2, 8.84], "N86": [0.86, 1.57, 4.19], "N87": [4.47, 8.69, 2.73], "N88": [8.46, 3.47, 0.13], "N89": [6.22, 2.47, 4.19], "N90": [2.58, 5.88, 5.79], "N91": [8.96, 5.8, 8.41], "N92": [6.87, 8.1, 9.02], "N93": [9.37, 0.86, 10.11], "N94": [3.4, 3.2, 4.99], "N95": [10.62, 6.93, 6.13], "N96": [10.56, 2.64, 1.69], "N97": [3.75, 0.51, 4.64], "N98": [8.46, 6.46, 0.81], "N99": [8.97, 1.82, 4.99], "N100": [5.36, 6.72, 0.66], "N101": [0.66, 5.66, 1.41], "N102": [6.74, 0.72, 9.64], "N103": [7.73, 1.5, 2.19], "N104": [7.48, 9.09, 1.38], "N105": [2.2, 10.48, 1.74], "N106": [8.65, 4.13, 3.47], "N107": [4.48, 9.54, 10.19], "Co108": [10.5, 6.81, 0.25]}}, "gap_in_hse06_ev": 3.49, "gap_in_r2scan_ev": 2.74, "levels": [{"charges": "+1/0", "above_valence_edge_in_hse06_ev": 1.54, "below_conduction_edge_in_hse06_ev": 1.95, "above_valence_edge_in_r2scan_ev": 0.42, "notes_on_hse06": ["Here a carrier lies mainly on the film's atoms beyond the defect's first neighbours at charge +1, in a trap that the film has anyway or that the defect made."]}, {"charges": "0/−1", "above_valence_edge_in_hse06_ev": 0.65, "below_conduction_edge_in_hse06_ev": 2.84, "above_valence_edge_in_r2scan_ev": 0.55}, {"charges": "−1/−2", "above_valence_edge_in_hse06_ev": 2.96, "below_conduction_edge_in_hse06_ev": 0.53, "above_valence_edge_in_r2scan_ev": 2.16}, {"charges": "+1/−1", "above_valence_edge_in_hse06_ev": 1.1, "below_conduction_edge_in_hse06_ev": 2.39, "above_valence_edge_in_r2scan_ev": 0.48, "notes_on_hse06": ["Here a carrier lies mainly on the film's atoms beyond the defect's first neighbours at charge +1, in a trap that the film has anyway or that the defect made."]}], "vertical_levels": [{"from_charge": "0", "to_charge": "−1", "above_valence_edge_in_hse06_ev": 1.43, "below_conduction_edge_in_hse06_ev": 2.06}, {"from_charge": "−1", "to_charge": "−2", "above_valence_edge_in_hse06_ev": 3.7, "below_conduction_edge_in_hse06_ev": -0.21, "notes_on_hse06": ["Here it lies within the conduction band."]}, {"from_charge": "−2", "to_charge": "−1", "above_valence_edge_in_hse06_ev": 2.1, "below_conduction_edge_in_hse06_ev": 1.39}], "u_by_charge_in_hse06_ev": {"−1": 2.31}, "states_in_hse06": [{"charge": "+1", "unpaired_electrons": 3, "carriers": "some trapped elsewhere in the film", "lowest_of_the_charges_tried_at_fermi_levels": "below 1.10 eV", "formation_energy_in_r2scan_ev": 3.08, "correction_included_in_hse06_ev": 0.38, "bonds_of_the_added_Co": "N at 1.93, N at 2.06, N at 2.16, N at 2.38 Å", "new_bonds_between_anions": ["N63–N90 at 1.60 Å"], "atoms_with_most_spin": [{"atom": "Co108", "spin": 2.67}], "trapped_pairs": [{"what": "two holes, in a new bond", "mainly_on": [{"atom": "N63", "from_the_added_atom_angstrom": 4.7, "bonds": "N at 1.60, Al at 1.88, Al at 1.89, Al at 2.07 Å"}, {"atom": "N90", "from_the_added_atom_angstrom": 5.0, "bonds": "N at 1.60, Al at 1.89, Al at 1.91, Al at 1.92 Å"}]}], "other_minima": [{"uncorrected_energy_over_this_in_hse06_ev": 0.93, "unpaired_electrons": 5}, {"uncorrected_energy_over_this_in_hse06_ev": 1.01, "unpaired_electrons": 1}, {"uncorrected_energy_over_this_in_hse06_ev": 1.01, "unpaired_electrons": 3}], "unpaired_electrons_tried_in_either_method": [1, 3, 5], "starts": {"HSE06": 7, "r²SCAN": 28}, "largest_force_ev_per_angstrom": 0.009, "relaxed_positions_of_atoms_that_moved_over_0.15_angstrom": {"Al2": [7.92, 9.69, 8.96], "Al9": [4.15, 4.31, 6.14], "Al11": [4.86, 1.9, 5.11], "Al12": [7.85, 5.09, 10.05], "Al14": [3.26, 7.12, 6.82], "Al20": [0.7, 2.35, 7.39], "Al23": [8.6, 0.09, 1.21], "Al28": [9.05, 8.02, 1.8], "Al45": [0.85, 5.1, 5.77], "Al51": [3.56, 2.39, 8.08], "N60": [4.38, 7.51, 5.33], "N63": [3.05, 4.36, 7.67], "N66": [10.56, 3.82, 6.41], "N71": [10.33, 9.25, 1.26], "N90": [2.61, 5.35, 6.5], "N98": [8.29, 6.39, 0.89], "N102": [6.61, 0.77, 9.45], "Co108": [10.25, 6.19, -0.01]}}, {"charge": "0", "unpaired_electrons": 2, "carriers": "on or beside the defect", "formation_energy_in_r2scan_ev": 3.5, "bonds_of_the_added_Co": "N at 1.89, N at 1.97, N at 2.10, N at 2.13 Å", "atoms_with_most_spin": [{"atom": "Co108", "spin": 2.13}], "other_minima": [{"uncorrected_energy_over_this_in_hse06_ev": -0.29, "unpaired_electrons": 4, "carriers": "some trapped elsewhere in the film"}, {"uncorrected_energy_over_this_in_hse06_ev": 0.69, "unpaired_electrons": 2, "carriers": "some trapped elsewhere in the film"}, {"uncorrected_energy_over_this_in_hse06_ev": 1.6, "unpaired_electrons": 4, "carriers": "some trapped elsewhere in the film"}], "unpaired_electrons_tried_in_either_method": [0, 2, 4], "starts": {"HSE06": 4, "r²SCAN": 18}, "largest_force_ev_per_angstrom": 0.02, "relaxed_positions_of_atoms_that_moved_over_0.15_angstrom": {"Al2": [7.94, 9.66, 8.95], "Al12": [7.82, 5.02, 10.06], "Al23": [8.61, 0.08, 1.23], "Al28": [9.07, 8.02, 1.81], "N71": [10.34, 9.25, 1.25], "N91": [9.07, 5.83, 8.66], "N102": [6.65, 0.73, 9.48], "N103": [7.86, 1.4, 2.25], "Co108": [10.21, 6.1, -0.11]}}, {"charge": "−1", "unpaired_electrons": 3, "carriers": "on or beside the defect", "lowest_of_the_charges_tried_at_fermi_levels": "above 1.10 eV and below 2.96 eV", "formation_energy_in_r2scan_ev": 4.04, "correction_included_in_hse06_ev": 0.07, "bonds_of_the_added_Co": "N at 1.93, N at 2.08, N at 2.20, N at 2.33 Å", "atoms_with_most_spin": [{"atom": "Co108", "spin": 2.66}], "other_minima": [{"uncorrected_energy_over_this_in_hse06_ev": 0.4, "unpaired_electrons": 1}], "unpaired_electrons_tried_in_either_method": [1, 3], "starts": {"HSE06": 2, "r²SCAN": 12}, "largest_force_ev_per_angstrom": 0.048, "relaxed_positions_of_atoms_that_moved_over_0.15_angstrom": {"Al12": [7.87, 5.06, 10.03], "Al23": [8.61, 0.08, 1.22], "Al28": [9.06, 8.0, 1.77], "N62": [1.04, 6.47, 8.96], "N71": [10.33, 9.24, 1.24], "N98": [8.29, 6.37, 0.87], "N102": [6.66, 0.73, 9.47], "N103": [7.86, 1.41, 2.24], "Co108": [10.26, 6.09, -0.07]}}, {"charge": "−2", "unpaired_electrons": 2, "carriers": "on or beside the defect", "lowest_of_the_charges_tried_at_fermi_levels": "above 2.96 eV", "formation_energy_in_r2scan_ev": 6.2, "correction_included_in_hse06_ev": 0.57, "bonds_of_the_added_Co": "N at 1.98, N at 2.20, N at 2.20, Al at 2.56, Al at 2.58 Å", "atoms_with_most_spin": [{"atom": "Co108", "spin": 1.95}], "unpaired_electrons_tried_in_either_method": [0, 2, 4], "starts": {"HSE06": 1, "r²SCAN": 12}, "largest_force_ev_per_angstrom": 0.032, "relaxed_positions_of_atoms_that_moved_over_0.15_angstrom": {"Al2": [7.95, 9.64, 8.97], "Al23": [8.63, 0.09, 1.24], "Al28": [9.13, 7.96, 1.69], "N62": [1.09, 6.49, 8.88], "N71": [10.35, 9.33, 1.28], "N98": [8.2, 6.34, 0.9], "N102": [6.65, 0.73, 9.47], "N103": [7.86, 1.41, 2.24], "Co108": [10.21, 6.37, -0.01]}}]}